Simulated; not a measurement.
{"film": "amorphous In–Ga–Zn oxide (In:Ga:Zn = 4:1:1)", "defect": "one added O", "series": "Added O atoms in amorphous In–Ga–Zn oxide (In:Ga:Zn = 4:1:1), from site to site", "method": "Plane-wave PAW DFT in our DFT code, at the one k-point (¼, ¼, ¼) and at the film's own fixed lattice. r²SCAN found the structures, with the middle of a smooth cutoff at 330 eV in the searches and then at 540 eV. HSE06, DD-PBE0 and HISS are single points at those structures, at 510 eV. DD-PBE0 has 1/ε∞ = 0.257 of exact exchange, by the film's calculated ε∞, and HISS is a double range-separated hybrid. An even number of electrons was relaxed without spin, and then tested for a lower magnetic state in r²SCAN, but in the hybrids only at a peroxide's saddles with a narrow gap. \"HSE06, relaxed\" is no single point, but has each structure converged again in HSE06. At each charge DFT relaxed starting structures about the site. Where a first round of those gave a form of the wanted sort, with an even number of electrons, a learned potential proposed more. The lowest form of that sort was taken, which needn't be the lowest in the cell. Where hops were searched, it then settled, step by step, into any lower minimum that it reaches with its charge kept, either over less than 0.2 eV or, if that minimum is no hop away, by a way no higher than its lowest hop. The film wasn't annealed about it. At −2 the added O is an oxide ion like the rest, and is taken to be the one that is left over when all O are matched to the perfect film's sites by the least movement. At 0 two O are bonded, as a peroxide. The first starts lay within about 3.5 Å of the chosen O, and were followed wherever they relaxed to. The charge −1, which has one hole within 4.2 Å of the added O, was searched from their forms. A single hole counts as trapped if two atoms have at least 0.45 of its spin in r²SCAN, by Hirshfeld's moments. r²SCAN tends to spread a hole, and to distort the film too little about it. It may find none where a hybrid would, and the hybrids' single points may bind one too weakly. That, or a missed form, would make the correlation energy U too low. So a hole was also relaxed in HSE06 directly, with the metals pushed back from one O near the defect, and the spin set there. It began from r²SCAN's lowest minimum, or from the form with no hole, and r²SCAN's starts may include its result. In \"HSE06, relaxed\", levels and comparisons between sites take the lower of the two forms, unless that hole went over 4.2 Å away. Where it's over 0.1 eV the lower, those comparisons leave out the other methods' values that involve this charge, as a film's means always do. They leave out those values in every method where HSE06's hole didn't stay at the defect, and r²SCAN's lies over 0.2 eV above one that spread or went elsewhere. A formation energy has the Fermi level at the same method's conduction edge, counts O from ½O₂ at rest, and has Kumagai and Oba's correction for a charge's images. A level (q/q′) is the Fermi level at which those charges' lowest forms tie. Unless they say otherwise, levels are counted from the same method's conduction edge in the perfect cell, with its atoms at rest, so a positive one is in the band. The valence edge is that cell's highest filled level, and a level under it means that the holes would rather be in the band. Two charges' forms may lie at different places, and what is calculated from both then includes the energy of that move. The edges are from a 2×2×2 mesh through Γ. Electrons that spread over more than a quarter of the atoms are the band's, and give no value. Atoms' charges and spins, lengths and harmonic wavenumbers are r²SCAN's, the last with all but the defect's own atoms held. A free energy adds the ideal gases, those atoms' modes and an O₂'s spin states, less the chosen O's three modes for each O of the film that those atoms include or replace, and no other change in the film's vibrations or edges. To see whether the glass itself had relaxed, each of r²SCAN's forms was undone and relaxed, which can miss a gain. A form one hop away wasn't, and may include one. It's the end of a hop that was recorded, and others may end lower. In, Ga and Zn count as bonded to O, F or N within 2.65, 2.35 and 2.5 Å, and to Cl within 0.35 more. Two anions are bonded within 2.1 Å, or 2.3 with Cl. A metal's count of O leaves out an added O₂. Its bond to O is broken or made if it passes that length by 0.15 Å on both sides. Coordinates are in Å from the middle of the defect's anions, or from the O that has most of a lone hole, as are a form's distances to the chosen site and to other forms. The film's change leaves out any atom that is added or taken out, with its bonds.", "film's_making": "The film is modelled by 7 cubic, periodic and stoichiometric cells of 174 atoms, with no surface and no hydrogen of their own. A learned potential cooled each from a melt, at 10 K/ps from 1,900 to 700 K, at no pressure. 1 more of this film's cells was dropped for beginning to crystallise. r²SCAN relaxed the cells to zero pressure, though a cube keeps a shear stress of about 1 GPa, and aged them: it put a vacancy (neutral, and +2) or a proton at each O, or a hydride beside each metal atom, relaxed, undid that and relaxed again, and kept any form that was over 0.04 eV lower with no O–O or metal–metal bond. A wider search can still find lower ones. A sputtered or ALD film isn't made so, and its structure may differ.", "known_errors": "At 30 sites of ten such defects in three compositions, r²SCAN's search was repeated with up to twice the starts and other random shakes. Of their 55 forms, 51 kept their energy within 0.05 eV. The other four differed by 0.3 to 0.5 eV (20 to 35% of r²SCAN's mean gap), two each way, so a search can miss a lower form. In cells four times as large, relaxed again in r²SCAN at the lower cutoff and with no new search, 55 formation energies moved by 0.13 eV, and 39 levels by 0.12 (root mean squares; both about 9% of that gap). Those of charged added O, of two holes and of two trapped electrons moved by up to 0.5. At the same structures, 16 r²SCAN levels differed in VASP by 0.04 eV, and 47 formation energies by 0.08 (root mean squares; 3 and 6% of that gap). From each method's conduction edge, 27 two-electron levels of added O, and of N, F or Cl in an O's place, lay on average 0.60 eV higher in r²SCAN than in the RPA with G₀W₀'s edge, and 0.42 higher in HSE06 (20 and 14% of G₀W₀'s gap). DD-PBE0's and HISS's differed from the RPA's by 2 and 4% of it (root mean squares).", "lab_check": "No energy or level of this defect in an amorphous film was compared with a measurement, so those and their trends with composition are unchecked. We found no sound measured energy of a peroxide of In, Ga or Zn. In crystals, the enthalpies of making Li₂O₂, SrO₂ and BaO₂ from their metals' oxides and O₂ were compared with measured ones, at 298 K and with r²SCAN's harmonic modes. HSE06's were too high by 0.29 eV for each added O (a root mean square; 49% of their size), which misses our bar of 0.2 eV, DD-PBE0's by 49%, HISS's by 41% and r²SCAN's by 27%. HSE06's changes between metals were off by 17% of the measured changes, within our bar of 50%. HSE06's gap of amorphous InGaZnO₄ is 21% under measured ones, and DD-PBE0's and HISS's are 8 to 9% over.", "cell": {"atoms": "In48 Ga12 Zn12 O102", "side_Å": 13.17, "film's_density_g/cm³": 6.37}, "site": "cell 6, site 170, an O that was chosen at random, apart from its cell's others, though its defect then led to a lower form of the cell", "cell's_gap_eV": {"r²SCAN": 1.16}, "calculated_static_permittivity_in_the_correction": 14.0, "charges": [{"charge": "0", "starting_structures": "54", "it_is": "a peroxide ion", "bonds": ["O–O at 1.460 Å"], "its_anions": [{"atom": "O", "its_metals_(and_how_many_O_each_has)": "In at 2.12 Å (6 O), Ga at 2.18 Å (5 O)", "Bader_charge_e": -0.69}, {"atom": "O", "its_metals_(and_how_many_O_each_has)": "Zn at 1.97 Å (4 O), In at 2.12 Å (4 O)", "Bader_charge_e": -0.7}], "from_the_chosen_site_Å": 3.02, "film's_change": {"furthest_move": "O by 1.49 Å", "move_over_0.5_Å": "4 O", "bonds_broken": "3 In–O", "bonds_made": "1 In–O and 1 Zn–O"}, "atoms_within_3.5_Å_xyz": "O 0.62 -0.31 -0.23; O -0.62 0.31 0.23; Zn -1.10 2.09 -0.46; In -2.26 -0.85 -0.47; In 1.42 0.11 -2.15; Ga 1.23 -2.36 0.15; O -0.51 -2.71 0.59; O 0.12 1.89 -2.18; O 2.09 1.33 2.06; O 1.80 -2.12 -1.64; O -2.69 -0.93 1.57; O 2.35 -1.76 1.51; In 1.57 -0.43 2.98", "its_own_atoms'_wavenumbers_cm⁻¹": [916, 502, 434, 325, 291, 173], "to_add_for_a_free_energy_eV": {"against": "0.2 bar of O₂"}}, {"charge": "−1", "starting_structures": "9, of which 5 spread the hole over many atoms and 2 trapped their charge on other atoms", "its_anions": [{"atom": "O", "its_metals_(and_how_many_O_each_has)": "Ga at 1.91 Å (4 O), Zn at 2.14 Å (6 O), In at 2.30 Å (6 O)", "Bader_charge_e": -0.85, "spin": 0.72}], "atoms_with_at_least_0.1_of_the_hole's_spin": [{"atom": "O", "its_metals_(and_how_many_O_each_has)": "Ga at 1.91 Å (4 O), Zn at 2.14 Å (6 O), In at 2.30 Å (6 O)", "Bader_charge_e": -0.85, "spin": 0.72, "is_the_defect's_own_atom": true}, {"atom": "O", "its_metals_(and_how_many_O_each_has)": "Ga at 1.90 Å (4 O), In at 2.08 Å (4 O), In at 2.14 Å (6 O)", "Bader_charge_e": -1.23, "spin": 0.15, "from_the_first_Å": 2.61, "is_the_defect's_own_atom": false}], "from_the_chosen_site_Å": 4.23, "film's_change": {"furthest_move": "O by 1.45 Å", "move_over_0.5_Å": "5 O, 1 Ga and 2 In", "bonds_broken": "4 In–O and 2 Ga–O", "bonds_made": "3 In–O"}, "atoms_within_3.5_Å_xyz": "O 0.00 0.00 0.00; Ga 1.29 0.97 1.02; Zn -0.63 0.90 -1.84; In -0.21 -2.25 -0.43; O 1.77 -1.66 -0.97; O -0.84 -1.49 -2.24; O 0.05 2.64 -1.04; O 1.37 0.00 2.59; O 2.74 1.03 -0.13; O 1.14 0.68 -2.78; O -0.05 -2.83 1.55; O -2.71 1.53 0.92; O 0.94 2.64 1.70; O -2.53 0.73 -2.04; Ga 1.85 -1.00 -2.75", "formation_energy_eV": {"r²SCAN": 0.09}, "of_which_the_images'_correction_in_r²SCAN_eV": 0.09}, {"charge": "−2", "starting_structures": "39", "it_is": "an oxide ion", "its_anions": [{"atom": "O", "its_metals_(and_how_many_O_each_has)": "Ga at 1.82 Å (4 O), Zn at 1.98 Å (5 O), In at 2.12 Å (5 O)", "Bader_charge_e": -1.3}], "from_the_chosen_site_Å": 4.24, "film's_change": {"furthest_move": "O by 1.44 Å", "move_over_0.5_Å": "5 O, 1 Ga and 2 In", "bonds_broken": "4 In–O, 2 Ga–O and 2 Zn–O", "bonds_made": "4 In–O"}, "atoms_within_3.5_Å_xyz": "O 0.00 0.00 0.00; Ga 1.31 0.93 0.87; Zn -0.48 0.80 -1.75; In 0.06 -2.06 -0.49; O -0.71 -1.48 -2.34; O 1.52 0.02 2.48; O 0.16 2.66 -1.19; O 2.80 1.02 -0.27; O 2.02 -1.86 -1.24; O 0.09 -2.85 1.43; O -2.66 1.60 0.81; O 1.23 0.67 -2.89; O 1.04 2.64 1.56; O -2.37 0.78 -2.18", "its_own_atoms'_wavenumbers_cm⁻¹": [642, 464, 301], "formation_energy_eV": {"r²SCAN": -1.03}, "of_which_the_images'_correction_in_r²SCAN_eV": 0.38, "to_add_for_a_free_energy_eV": {"against": "0.2 bar of O₂"}}], "between_the_charges'_forms_in_r²SCAN_Å": {"0 and −1": 5.9, "0 and −2": 6.0, "−1 and −2": 0.2}, "levels_from_the_conduction_edge_eV": {"(0/−2)": {"r²SCAN": -0.95}, "(0/−1)": {"r²SCAN": -0.78}, "(−1/−2)": {"r²SCAN": -1.13}}, "those_levels_over_the_valence_edge_eV": {"(0/−2)": {"r²SCAN": 0.2}, "(0/−1)": {"r²SCAN": 0.38}, "(−1/−2)": {"r²SCAN": 0.03}}, "correlation_energy_U,_the_second_electron's_level_less_the_first's_eV": {"r²SCAN": -0.35}, "stablest_of_these_charges_at_the_conduction_edge,_before_any_hop": {"r²SCAN": "−2"}, "those_methods_agree_on_it": true, "notes": ["Adding this defect and undoing it lowered the cell by 0.68 eV in r²SCAN, so the search began again from the lower cell, in which the chosen O may have moved, and all values are counted from that.", "At charge 0, the film doesn't go back once the defect is undone, but in r²SCAN stays 0.10 eV over where it began.", "At charge −1, the film doesn't go back once the defect is undone, but in r²SCAN stays 0.11 eV over where it began.", "At charge −2, the film doesn't go back once the defect is undone, but in r²SCAN stays 0.11 eV over where it began.", "At charge −1, r²SCAN's search also reached a form that is 0.40 eV lower, but isn't counted, as it traps its charge on other atoms.", "At charge −1, r²SCAN's search also reached a form that is 0.26 eV lower, but isn't counted, as it spreads its hole over many atoms.", "HSE06's relaxation of the perfect film moved an atom by 0.6 Å, so its formation energies may include a change of the film's own."], "note_on_the_runs": "A run of rough relaxations has up to four, with the time of all and the steps of the longest.", "run_times": ["rough r²SCAN relaxations of a search, in our DFT code, 102 runs (174 to 175 atoms): 125 to 3,109 s each on 4 vCPUs (AMD EPYC, Intel Xeon).", "relaxations with a learned potential, and not DFT, 6 runs (175 atoms): 4 to 8 s each on one shared H100.", "r²SCAN relaxation and single point, in our DFT code, 11 runs (174 to 175 atoms): 181 to 711 s each on 8 vCPUs (AMD EPYC, Intel Xeon).", "single points in HSE06, DD-PBE0, HISS, with the search for lower states, in our DFT code, 5 runs (174 to 175 atoms): 40 to 206 s each on one H100.", "HSE06 relaxation and single point, in our DFT code, 6 runs (174 to 175 atoms): 24 to 72 s each on one H100.", "r²SCAN force constants by finite differences, in our DFT code, 3 runs (174 to 175 atoms): 244 to 760 s each on 8 vCPUs (Intel Xeon).", "the molecule O₂ in each method, in our DFT code (2 atoms): 58 s on one H200.", "rough r²SCAN relaxations of a search, in our DFT code (174 atoms): 61 s on 8 vCPUs (AMD EPYC).", "single points in r²SCAN, HSE06, DD-PBE0, HISS, with the search for lower states, in our DFT code (174 atoms): 133 s on one H100.", "single points in HSE06, with the search for lower states, in our DFT code (174 atoms): 43 s on one H100."]}